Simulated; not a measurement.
{"material": "amorphous InLaO₃ on 4H-SiC", "family": "amorphous insulators on GaN and silicon carbide", "design": {"channel": "4H-SiC", "host": "La", "guest": "In", "share": 0.5, "nitrogen": 0}, "what": "one periodic stack of amorphous InLaO₃ and 4H-SiC(0001), with two interfaces", "formula": "In19La19C120H24O69Si120", "method": "Quenched from the melt with the learned potential PET-MAD, and partly relaxed in r²SCAN with the channel's inner planes held. The barriers use this stack's line-up, HSE06 edges for the channel, and dielectric-dependent PBE0 edges for the vibrating glass. The channel is two mirrored halves, whose backs are capped with hydrogen and face each other across a gap.", "check_against_measurements": {"summary": "Barriers for holes were compared with 18 photoemission values from three groups, mostly of simple oxides on GaN. A change of insulator within one group's values was 0.63 eV off, against 1.03 eV for predicting no change, but among the metal oxides alone it was hardly better than predicting no change. Barriers for electrons failed the same check (1.6 eV off, no better than no change), and oxynitrides, the interface's own dipole and the other properties are unchecked.", "properties": {"barrier for holes": {"bar": "missed, with an error in a change of 0.63 eV, where 0.5 was allowed and predicting no change gives 1.03", "least_change_taken_as_resolved": "0.65 eV"}}, "failed": {"barrier for electrons": "an error in a change of 1.63 eV, against a bar of 0.50 and 1.60 for predicting no change"}}, "known_limit": "Against 12 measured cases on GaN and SiC, ten of this method's conduction edges were within about 0.8 eV, as often high as low. MgO's was about 3 eV too low, and that of an oxide of Al and Ti 1.5 eV too high. So a change in the barrier for electrons between insulators was no better than predicting none.", "caveats": ["By our own rule, a cell is partly crystallised if its cations' strongest Bragg peak is over half a perfect crystal's. Glassy ones have 0.15 to 0.4 of it, and some lie between.", "The hybrid's gaps of these glasses can miss those of real films by about 2 eV either way. Silica's is 9.9 eV against a measured 8.9 (Afanas'ev and Stesmans, 2000), and MgO's barriers on GaN are 2.3 eV for holes and 0.1 for electrons, against a measured 1.2 and 2.8 (Supardan and colleagues, 2019)."], "quench_ps": 13.8, "partly_crystallised": false, "strongest_bragg_peak_of_the_cations": 0.214, "barriers_ev": {"electrons": -1.628, "holes": 2.324}, "r2scan_gap_at_one_k_point_ev": 1.159, "largest_force_left_ev_angstrom": 0.088, "structure_from_learned_potential": {"lattice_angstrom": [[9.228, 5.328, 0.0], [-9.228, 5.328, 0.0], [0.0, 0.0, 45.919]], "sites_fractional": [["Si", 0.0025, 0.5006, 0.5975], ["Si", 0.1671, 0.8332, 0.5979], ["Si", 0.998, 0.9981, 0.5955], ["Si", 0.1601, 0.328, 0.5964], ["Si", 0.3333, 0.6673, 0.5976], ["Si", 0.3311, 0.1703, 0.597], ["Si", 0.4951, 0.4997, 0.5968], ["Si", 0.6675, 0.8322, 0.597], ["Si", 0.4988, 0.997, 0.5983], ["Si", 0.664, 0.3332, 0.5983], ["Si", 0.8284, 0.6621, 0.5973], ["Si", 0.8316, 0.1668, 0.5977], ["C", 0.1672, 0.6677, 0.5836], ["C", 0.3328, 0.0008, 0.5843], ["C", 0.1641, 0.1649, 0.5823], ["C", 0.3287, 0.498, 0.5837], ["C", 0.4999, 0.8324, 0.5834], ["C", 0.5001, 0.3351, 0.5834], ["C", 0.6645, 0.6644, 0.5832], ["C", 0.8322, 0.0009, 0.5831], ["C", 0.6643, 0.1664, 0.5846], ["C", 0.8326, 0.4979, 0.5842], ["C", 0.9977, 0.8293, 0.5839], ["C", 0.9967, 0.3325, 0.5831], ["Si", 0.1669, 0.667, 0.5423], ["Si", 0.3333, 1.0, 0.5426], ["Si", 0.1663, 0.1665, 0.5417], ["Si", 0.3325, 0.4998, 0.5422], ["Si", 0.4999, 0.8332, 0.5423], ["Si", 0.5004, 0.3338, 0.5422], ["Si", 0.6663, 0.6661, 0.5421], ["Si", 0.833, 0.0005, 0.5421], ["Si", 0.6661, 0.1667, 0.5427], ["Si", 0.833, 0.4994, 0.5425], ["Si", 0.9996, 0.8322, 0.5423], ["Si", 0.9992, 0.3331, 0.5421], ["C", 0.1667, 0.5, 0.5284], ["C", 0.3333, 0.8333, 0.5284], ["C", 0.1667, 1.0, 0.5284], ["C", 0.3333, 0.3333, 0.5284], ["C", 0.5, 0.6667, 0.5284], ["C", 0.5, 0.1667, 0.5284], ["C", 0.6667, 0.5, 0.5284], ["C", 0.8333, 0.8333, 0.5284], ["C", 0.6667, 1.0, 0.5284], ["C", 0.8333, 0.3333, 0.5284], ["C", 0.0, 0.6667, 0.5284], ["C", 0.0, 0.1667, 0.5284], ["Si", 0.1667, 0.5, 0.4871], ["Si", 0.3333, 0.8333, 0.4871], ["Si", 0.1667, 1.0, 0.4871], ["Si", 0.3333, 0.3333, 0.4871], ["Si", 0.5, 0.6667, 0.4871], ["Si", 0.5, 0.1667, 0.4871], ["Si", 0.6667, 0.5, 0.4871], ["Si", 0.8333, 0.8333, 0.4871], ["Si", 0.6667, 1.0, 0.4871], ["Si", 0.8333, 0.3333, 0.4871], ["Si", 0.0, 0.6667, 0.4871], ["Si", 0.0, 0.1667, 0.4871], ["C", 0.1667, 0.6667, 0.4734], ["C", 0.3333, 0.0, 0.4734], ["C", 0.1667, 0.1667, 0.4734], ["C", 0.3333, 0.5, 0.4734], ["C", 0.5, 0.8333, 0.4734], ["C", 0.5, 0.3333, 0.4734], ["C", 0.6667, 0.6667, 0.4734], ["C", 0.8333, 0.0, 0.4734], ["C", 0.6667, 0.1667, 0.4734], ["C", 0.8333, 0.5, 0.4734], ["C", 0.0, 0.8333, 0.4734], ["C", 0.0, 0.3333, 0.4734], ["Si", 0.1667, 0.6667, 0.4323], ["Si", 0.3333, 0.0, 0.4323], ["Si", 0.1667, 0.1667, 0.4323], ["Si", 0.3333, 0.5, 0.4323], ["Si", 0.5, 0.8333, 0.4323], ["Si", 0.5, 0.3333, 0.4323], ["Si", 0.6667, 0.6667, 0.4323], ["Si", 0.8333, 0.0, 0.4323], ["Si", 0.6667, 0.1667, 0.4323], ["Si", 0.8333, 0.5, 0.4323], ["Si", 0.0, 0.8333, 0.4323], ["Si", 0.0, 0.3333, 0.4323], ["C", 1.0, 0.5, 0.4187], ["C", 0.1667, 0.8333, 0.4187], ["C", 0.0, 0.0, 0.4187], ["C", 0.1667, 0.3333, 0.4187], ["C", 0.3333, 0.6667, 0.4187], ["C", 0.3333, 0.1667, 0.4187], ["C", 0.5, 0.5, 0.4187], ["C", 0.6667, 0.8333, 0.4187], ["C", 0.5, 1.0, 0.4187], ["C", 0.6667, 0.3333, 0.4187], ["C", 0.8333, 0.6667, 0.4187], ["C", 0.8333, 0.1667, 0.4187], ["Si", 1.0, 0.5, 0.3775], ["Si", 0.1667, 0.8333, 0.3775], ["Si", 0.0, 0.0, 0.3775], ["Si", 0.1667, 0.3333, 0.3775], ["Si", 0.3333, 0.6667, 0.3775], ["Si", 0.3333, 0.1667, 0.3775], ["Si", 0.5, 0.5, 0.3775], ["Si", 0.6667, 0.8333, 0.3775], ["Si", 0.5, 1.0, 0.3775], ["Si", 0.6667, 0.3333, 0.3775], ["Si", 0.8333, 0.6667, 0.3775], ["Si", 0.8333, 0.1667, 0.3775], ["C", 0.1667, 0.6667, 0.3637], ["C", 0.3333, 0.0, 0.3637], ["C", 0.1667, 0.1667, 0.3637], ["C", 0.3333, 0.5, 0.3637], ["C", 0.5, 0.8333, 0.3637], ["C", 0.5, 0.3333, 0.3637], ["C", 0.6667, 0.6667, 0.3637], ["C", 0.8333, 0.0, 0.3637], ["C", 0.6667, 0.1667, 0.3637], ["C", 0.8333, 0.5, 0.3637], ["C", 0.0, 0.8333, 0.3637], ["C", 0.0, 0.3333, 0.3637], ["H", 0.1667, 0.6667, 0.3404], ["H", 0.3333, 0.0, 0.3404], ["H", 0.1667, 0.1667, 0.3404], ["H", 0.3333, 0.5, 0.3404], ["H", 0.5, 0.8333, 0.3404], ["H", 0.5, 0.3333, 0.3404], ["H", 0.6667, 0.6667, 0.3404], ["H", 0.8333, 0.0, 0.3404], ["H", 0.6667, 0.1667, 0.3404], ["H", 0.8333, 0.5, 0.3404], ["H", 0.0, 0.8333, 0.3404], ["H", 0.0, 0.3333, 0.3404], ["Si", 0.9968, 0.4992, 1.0], ["Si", 0.166, 0.8373, 0.0009], ["Si", 0.0038, 0.0033, 0.9995], ["Si", 0.1684, 0.3355, 0.9984], ["Si", 0.3327, 0.6679, 0.9996], ["Si", 0.3343, 0.1708, 0.9999], ["Si", 0.5017, 0.5038, 0.9992], ["Si", 0.6663, 0.8355, 0.0007], ["Si", 0.4942, 0.997, 0.0015], ["Si", 0.6646, 0.3307, 0.9997], ["Si", 0.8354, 0.6729, 0.0], ["Si", 0.8315, 0.1658, 0.9994], ["C", 0.1656, 0.6677, 0.013], ["C", 0.3311, 0.0031, 0.0144], ["C", 0.1677, 0.1701, 0.0133], ["C", 0.3336, 0.5017, 0.0129], ["C", 0.4985, 0.8319, 0.0142], ["C", 0.5006, 0.3364, 0.0132], ["C", 0.667, 0.6689, 0.0136], ["C", 0.8349, 0.0014, 0.0132], ["C", 0.6651, 0.165, 0.0138], ["C", 0.8313, 0.5014, 0.0131], ["C", 0.0005, 0.8366, 0.0143], ["C", 0.9998, 0.3332, 0.0127], ["Si", 0.1665, 0.6667, 0.0546], ["Si", 0.3327, 0.0009, 0.0551], ["Si", 0.1668, 0.1674, 0.0545], ["Si", 0.3333, 0.5001, 0.0544], ["Si", 0.4997, 0.8326, 0.055], ["Si", 0.5001, 0.334, 0.0545], ["Si", 0.6666, 0.6668, 0.0547], ["Si", 0.8338, 0.0003, 0.0546], ["Si", 0.6667, 0.1665, 0.0548], ["Si", 0.8328, 0.5002, 0.0545], ["Si", 1.0, 0.834, 0.055], ["Si", 0.0001, 0.3331, 0.0543], ["C", 0.1667, 0.5, 0.0684], ["C", 0.3333, 0.8333, 0.0684], ["C", 0.1667, 1.0, 0.0684], ["C", 0.3333, 0.3333, 0.0684], ["C", 0.5, 0.6667, 0.0684], ["C", 0.5, 0.1667, 0.0684], ["C", 0.6667, 0.5, 0.0684], ["C", 0.8333, 0.8333, 0.0684], ["C", 0.6667, 1.0, 0.0684], ["C", 0.8333, 0.3333, 0.0684], ["C", 0.0, 0.6667, 0.0684], ["C", 0.0, 0.1667, 0.0684], ["Si", 0.1667, 0.5, 0.1097], ["Si", 0.3333, 0.8333, 0.1097], ["Si", 0.1667, 1.0, 0.1097], ["Si", 0.3333, 0.3333, 0.1097], ["Si", 0.5, 0.6667, 0.1097], ["Si", 0.5, 0.1667, 0.1097], ["Si", 0.6667, 0.5, 0.1097], ["Si", 0.8333, 0.8333, 0.1097], ["Si", 0.6667, 1.0, 0.1097], ["Si", 0.8333, 0.3333, 0.1097], ["Si", 0.0, 0.6667, 0.1097], ["Si", 0.0, 0.1667, 0.1097], ["C", 0.1667, 0.6667, 0.1234], ["C", 0.3333, 0.0, 0.1234], ["C", 0.1667, 0.1667, 0.1234], ["C", 0.3333, 0.5, 0.1234], ["C", 0.5, 0.8333, 0.1234], ["C", 0.5, 0.3333, 0.1234], ["C", 0.6667, 0.6667, 0.1234], ["C", 0.8333, 0.0, 0.1234], ["C", 0.6667, 0.1667, 0.1234], ["C", 0.8333, 0.5, 0.1234], ["C", 0.0, 0.8333, 0.1234], ["C", 0.0, 0.3333, 0.1234], ["Si", 0.1667, 0.6667, 0.1645], ["Si", 0.3333, 0.0, 0.1645], ["Si", 0.1667, 0.1667, 0.1645], ["Si", 0.3333, 0.5, 0.1645], ["Si", 0.5, 0.8333, 0.1645], ["Si", 0.5, 0.3333, 0.1645], ["Si", 0.6667, 0.6667, 0.1645], ["Si", 0.8333, 0.0, 0.1645], ["Si", 0.6667, 0.1667, 0.1645], ["Si", 0.8333, 0.5, 0.1645], ["Si", 0.0, 0.8333, 0.1645], ["Si", 0.0, 0.3333, 0.1645], ["C", 1.0, 0.5, 0.1781], ["C", 0.1667, 0.8333, 0.1781], ["C", 0.0, 0.0, 0.1781], ["C", 0.1667, 0.3333, 0.1781], ["C", 0.3333, 0.6667, 0.1781], ["C", 0.3333, 0.1667, 0.1781], ["C", 0.5, 0.5, 0.1781], ["C", 0.6667, 0.8333, 0.1781], ["C", 0.5, 1.0, 0.1781], ["C", 0.6667, 0.3333, 0.1781], ["C", 0.8333, 0.6667, 0.1781], ["C", 0.8333, 0.1667, 0.1781], ["Si", 1.0, 0.5, 0.2193], ["Si", 0.1667, 0.8333, 0.2193], ["Si", 0.0, 0.0, 0.2193], ["Si", 0.1667, 0.3333, 0.2193], ["Si", 0.3333, 0.6667, 0.2193], ["Si", 0.3333, 0.1667, 0.2193], ["Si", 0.5, 0.5, 0.2193], ["Si", 0.6667, 0.8333, 0.2193], ["Si", 0.5, 1.0, 0.2193], ["Si", 0.6667, 0.3333, 0.2193], ["Si", 0.8333, 0.6667, 0.2193], ["Si", 0.8333, 0.1667, 0.2193], ["C", 0.1667, 0.6667, 0.2331], ["C", 0.3333, 0.0, 0.2331], ["C", 0.1667, 0.1667, 0.2331], ["C", 0.3333, 0.5, 0.2331], ["C", 0.5, 0.8333, 0.2331], ["C", 0.5, 0.3333, 0.2331], ["C", 0.6667, 0.6667, 0.2331], ["C", 0.8333, 0.0, 0.2331], ["C", 0.6667, 0.1667, 0.2331], ["C", 0.8333, 0.5, 0.2331], ["C", 0.0, 0.8333, 0.2331], ["C", 0.0, 0.3333, 0.2331], ["H", 0.1667, 0.6667, 0.2564], ["H", 0.3333, 0.0, 0.2564], ["H", 0.1667, 0.1667, 0.2564], ["H", 0.3333, 0.5, 0.2564], ["H", 0.5, 0.8333, 0.2564], ["H", 0.5, 0.3333, 0.2564], ["H", 0.6667, 0.6667, 0.2564], ["H", 0.8333, 0.0, 0.2564], ["H", 0.6667, 0.1667, 0.2564], ["H", 0.8333, 0.5, 0.2564], ["H", 0.0, 0.8333, 0.2564], ["H", 0.0, 0.3333, 0.2564], ["O", 0.0161, 0.0077, 0.9637], ["O", 0.1931, 0.1597, 0.9073], ["In", 0.7154, 0.9752, 0.874], ["O", 0.8414, 0.2917, 0.7219], ["O", 0.7025, 0.7047, 0.9118], ["O", 0.5295, 0.4208, 0.8237], ["La", 0.7552, 0.7764, 0.7362], ["O", 0.2079, 0.0036, 0.7565], ["La", 0.7761, 0.5053, 0.9309], ["O", 0.8185, 0.6522, 0.6337], ["O", 0.8125, 0.5695, 0.7513], ["O", 0.1952, 0.8302, 0.9079], ["O", 0.6767, 0.1074, 0.7717], ["La", 0.9879, 0.8275, 0.6663], ["O", 0.5378, 0.5693, 0.7631], ["O", 0.6646, 0.3388, 0.635], ["O", 0.1691, 0.8325, 0.6342], ["La", 0.3912, 0.0794, 0.667], ["O", 0.9798, 0.5977, 0.6863], ["O", 0.5398, 0.3888, 0.9073], ["O", 0.3311, 0.6702, 0.9631], ["O", 0.5364, 0.2804, 0.7604], ["O", 0.6624, 0.3186, 0.9643], ["La", 0.2948, 0.386, 0.67], ["In", 0.6141, 0.2701, 0.8832], ["O", 0.7996, 0.9697, 0.6873], ["O", 0.6268, 0.6098, 0.6974], ["O", 0.7665, 0.2626, 0.9108], ["O", 0.584, 0.0862, 0.8575], ["O", 0.7586, 0.4916, 0.8684], ["La", 0.4231, 0.8021, 0.814], ["O", 0.4947, 0.3232, 0.6892], ["La", 0.0278, 0.6637, 0.8663], ["In", 0.1606, 0.6719, 0.9399], ["La", 0.0743, 0.714, 0.7329], ["O", 0.3368, 0.1799, 0.9639], ["O", 0.0247, 0.8716, 0.8567], ["La", 0.5796, 0.2197, 0.8139], ["O", 0.332, 0.188, 0.6318], ["In", 0.6387, 0.5012, 0.6593], ["La", 0.3634, 0.6298, 0.7401], ["O", 0.3726, 0.5249, 0.907], ["O", 0.5569, 0.8963, 0.9097], ["O", 0.2794, 0.7896, 0.8508], ["La", 0.8508, 0.3521, 0.6693], ["O", 0.314, 0.6106, 0.6907], ["La", 0.5478, 0.8401, 0.6683], ["La", 0.7662, 0.6012, 0.8002], ["La", 0.1423, 0.9291, 0.8071], ["O", 0.6745, 0.8295, 0.632], ["La", 0.3099, 0.3546, 0.7957], ["O", 0.013, 0.5043, 0.6332], ["O", 0.2823, 0.5557, 0.8057], ["O", 0.8693, 0.8442, 0.7881], ["In", 0.7604, 0.3474, 0.7558], ["O", 0.1648, 0.8406, 0.9651], ["O", 0.5043, 0.5125, 0.9632], ["O", 0.3372, 0.6711, 0.6334], ["O", 0.144, 0.3117, 0.6318], ["In", 0.0622, 0.4974, 0.7954], ["O", 0.8939, 0.0999, 0.8472], ["O", 0.8254, 0.1617, 0.9635], ["O", 0.3083, 0.7853, 0.764], ["O", 0.4708, 0.979, 0.9668], ["O", 0.3921, 0.0098, 0.8027], ["In", 0.5152, 0.4198, 0.7297], ["O", 0.9728, 0.8482, 0.7164], ["In", 0.1817, 0.6669, 0.6627], ["O", 0.8232, 0.3892, 0.7998], ["O", 0.9952, 0.9893, 0.6309], ["In", 0.3534, 0.3475, 0.933], ["In", 0.9694, 0.123, 0.6597], ["O", 0.8893, 0.0371, 0.9047], ["La", 0.9971, 0.2969, 0.926], ["O", 0.9335, 0.0829, 0.7432], ["In", 0.8447, 0.879, 0.9373], ["In", 0.7367, 0.0623, 0.7215], ["La", 0.5619, 0.5653, 0.8709], ["In", 0.5072, 0.6944, 0.9348], ["O", 0.5952, 0.7912, 0.8475], ["O", 0.8415, 0.6889, 0.9644], ["O", 0.9922, 0.4975, 0.9642], ["La", 0.872, 0.0726, 0.797], ["O", 0.0283, 0.5265, 0.908], ["O", 0.2678, 0.3316, 0.7361], ["O", 0.8336, 0.1726, 0.6338], ["O", 0.572, 0.0699, 0.6975], ["O", 0.4498, 0.097, 0.9107], ["In", 0.6248, 0.1082, 0.9395], ["In", 0.2382, 0.0154, 0.9328], ["O", 0.1765, 0.1528, 0.8262], ["O", 0.0544, 0.2965, 0.7852], ["In", 0.05, 0.315, 0.7343], ["O", 0.499, 0.9899, 0.6339], ["O", 0.0285, 0.6668, 0.8109], ["La", 0.4338, 0.013, 0.7459], ["O", 0.1738, 0.3385, 0.9625], ["O", 0.0461, 0.3082, 0.6874], ["O", 0.2454, 0.8543, 0.6948], ["O", 0.4843, 0.501, 0.6327], ["In", 0.1182, 0.0746, 0.7261], ["O", 0.095, 0.516, 0.7493], ["In", 0.3983, 0.9162, 0.8848], ["O", 0.6662, 0.8398, 0.9647], ["O", 0.5747, 0.8478, 0.7324], ["O", 0.1545, 0.1081, 0.6822], ["In", 0.0605, 0.0758, 0.8683]]}, "structure_after_r2scan": {"lattice_angstrom": [[9.228, 5.328, 0.0], [-9.228, 5.328, 0.0], [0.0, 0.0, 45.919]], "sites_fractional": [["Si", 0.0029, 0.5, 0.597], ["Si", 0.1677, 0.8327, 0.5974], ["Si", 0.9987, 0.9978, 0.5951], ["Si", 0.161, 0.3276, 0.596], ["Si", 0.3338, 0.6666, 0.5973], ["Si", 0.3319, 0.1697, 0.5967], ["Si", 0.4959, 0.4994, 0.5964], ["Si", 0.668, 0.8318, 0.5965], ["Si", 0.4995, 0.9968, 0.5979], ["Si", 0.6651, 0.3332, 0.5979], ["Si", 0.8287, 0.6618, 0.5969], ["Si", 0.8325, 0.1665, 0.5972], ["C", 0.1677, 0.6672, 0.5835], ["C", 0.3334, 0.0005, 0.5842], ["C", 0.1649, 0.1644, 0.5822], ["C", 0.3293, 0.4977, 0.5835], ["C", 0.5004, 0.8321, 0.5833], ["C", 0.5007, 0.3348, 0.5833], ["C", 0.6648, 0.6641, 0.5829], ["C", 0.8328, 0.0006, 0.5829], ["C", 0.6649, 0.166, 0.5844], ["C", 0.8334, 0.4979, 0.5839], ["C", 0.9982, 0.8292, 0.5837], ["C", 0.9977, 0.3323, 0.5829], ["Si", 0.1671, 0.6668, 0.5422], ["Si", 0.3334, 0.9999, 0.5426], ["Si", 0.1664, 0.1663, 0.5417], ["Si", 0.3325, 0.4996, 0.5422], ["Si", 0.4999, 0.8331, 0.5423], ["Si", 0.5006, 0.3337, 0.5422], ["Si", 0.6663, 0.6659, 0.542], ["Si", 0.8331, 0.0005, 0.542], ["Si", 0.6663, 0.1666, 0.5426], ["Si", 0.8332, 0.4993, 0.5424], ["Si", 0.9997, 0.8321, 0.5422], ["Si", 0.9994, 0.333, 0.542], ["C", 0.1667, 0.5, 0.5284], ["C", 0.3333, 0.8333, 0.5284], ["C", 0.1667, 1.0, 0.5284], ["C", 0.3333, 0.3333, 0.5284], ["C", 0.5, 0.6667, 0.5284], ["C", 0.5, 0.1667, 0.5284], ["C", 0.6667, 0.5, 0.5284], ["C", 0.8333, 0.8333, 0.5284], ["C", 0.6667, 1.0, 0.5284], ["C", 0.8333, 0.3333, 0.5284], ["C", 0.0, 0.6667, 0.5284], ["C", 0.0, 0.1667, 0.5284], ["Si", 0.1667, 0.5, 0.4871], ["Si", 0.3333, 0.8333, 0.4871], ["Si", 0.1667, 1.0, 0.4871], ["Si", 0.3333, 0.3333, 0.4871], ["Si", 0.5, 0.6667, 0.4871], ["Si", 0.5, 0.1667, 0.4871], ["Si", 0.6667, 0.5, 0.4871], ["Si", 0.8333, 0.8333, 0.4871], ["Si", 0.6667, 1.0, 0.4871], ["Si", 0.8333, 0.3333, 0.4871], ["Si", 0.0, 0.6667, 0.4871], ["Si", 0.0, 0.1667, 0.4871], ["C", 0.1667, 0.6667, 0.4734], ["C", 0.3333, 0.0, 0.4734], ["C", 0.1667, 0.1667, 0.4734], ["C", 0.3333, 0.5, 0.4734], ["C", 0.5, 0.8333, 0.4734], ["C", 0.5, 0.3333, 0.4734], ["C", 0.6667, 0.6667, 0.4734], ["C", 0.8333, 0.0, 0.4734], ["C", 0.6667, 0.1667, 0.4734], ["C", 0.8333, 0.5, 0.4734], ["C", 0.0, 0.8333, 0.4734], ["C", 0.0, 0.3333, 0.4734], ["Si", 0.1667, 0.6667, 0.4323], ["Si", 0.3333, 0.0, 0.4323], ["Si", 0.1667, 0.1667, 0.4323], ["Si", 0.3333, 0.5, 0.4323], ["Si", 0.5, 0.8333, 0.4323], ["Si", 0.5, 0.3333, 0.4323], ["Si", 0.6667, 0.6667, 0.4323], ["Si", 0.8333, 0.0, 0.4323], ["Si", 0.6667, 0.1667, 0.4323], ["Si", 0.8333, 0.5, 0.4323], ["Si", 0.0, 0.8333, 0.4323], ["Si", 0.0, 0.3333, 0.4323], ["C", 1.0, 0.5, 0.4187], ["C", 0.1667, 0.8333, 0.4187], ["C", 0.0, 0.0, 0.4187], ["C", 0.1667, 0.3333, 0.4187], ["C", 0.3333, 0.6667, 0.4187], ["C", 0.3333, 0.1667, 0.4187], ["C", 0.5, 0.5, 0.4187], ["C", 0.6667, 0.8333, 0.4187], ["C", 0.5, 1.0, 0.4187], ["C", 0.6667, 0.3333, 0.4187], ["C", 0.8333, 0.6667, 0.4187], ["C", 0.8333, 0.1667, 0.4187], ["Si", 1.0, 0.5, 0.3775], ["Si", 0.1667, 0.8333, 0.3775], ["Si", 0.0, 0.0, 0.3775], ["Si", 0.1667, 0.3333, 0.3775], ["Si", 0.3333, 0.6667, 0.3775], ["Si", 0.3333, 0.1667, 0.3775], ["Si", 0.5, 0.5, 0.3775], ["Si", 0.6667, 0.8333, 0.3775], ["Si", 0.5, 1.0, 0.3775], ["Si", 0.6667, 0.3333, 0.3775], ["Si", 0.8333, 0.6667, 0.3775], ["Si", 0.8333, 0.1667, 0.3775], ["C", 0.1667, 0.6667, 0.3637], ["C", 0.3333, 0.0, 0.3637], ["C", 0.1667, 0.1667, 0.3637], ["C", 0.3333, 0.5, 0.3637], ["C", 0.5, 0.8333, 0.3637], ["C", 0.5, 0.3333, 0.3637], ["C", 0.6667, 0.6667, 0.3637], ["C", 0.8333, 0.0, 0.3637], ["C", 0.6667, 0.1667, 0.3637], ["C", 0.8333, 0.5, 0.3637], ["C", 0.0, 0.8333, 0.3637], ["C", 0.0, 0.3333, 0.3637], ["H", 0.1667, 0.6667, 0.3404], ["H", 0.3333, 0.0, 0.3404], ["H", 0.1667, 0.1667, 0.3404], ["H", 0.3333, 0.5, 0.3404], ["H", 0.5, 0.8333, 0.3404], ["H", 0.5, 0.3333, 0.3404], ["H", 0.6667, 0.6667, 0.3404], ["H", 0.8333, 0.0, 0.3404], ["H", 0.6667, 0.1667, 0.3404], ["H", 0.8333, 0.5, 0.3404], ["H", 0.0, 0.8333, 0.3404], ["H", 0.0, 0.3333, 0.3404], ["Si", 0.9967, 0.4984, 0.9998], ["Si", 0.1658, 0.8361, 0.0009], ["Si", 0.0047, 0.0025, 0.9995], ["Si", 0.1689, 0.3348, 0.9985], ["Si", 0.3331, 0.6672, 0.9997], ["Si", 0.3346, 0.1701, 0.9999], ["Si", 0.502, 0.5032, 0.9992], ["Si", 0.6667, 0.8353, 0.0006], ["Si", 0.4934, 0.9957, 0.0012], ["Si", 0.6642, 0.3298, 0.9998], ["Si", 0.8355, 0.6725, 0.0002], ["Si", 0.8319, 0.1649, 0.9996], ["C", 0.1657, 0.6668, 0.0129], ["C", 0.3312, 0.0022, 0.0143], ["C", 0.1682, 0.1695, 0.0132], ["C", 0.3339, 0.5011, 0.0128], ["C", 0.4987, 0.8317, 0.014], ["C", 0.5009, 0.3358, 0.0132], ["C", 0.6671, 0.6686, 0.0135], ["C", 0.8355, 0.0007, 0.0131], ["C", 0.6649, 0.1641, 0.0136], ["C", 0.8314, 0.5006, 0.0129], ["C", 0.0008, 0.8358, 0.0143], ["C", 0.0001, 0.3328, 0.0126], ["Si", 0.1665, 0.6664, 0.0546], ["Si", 0.3327, 0.0007, 0.0551], ["Si", 0.1668, 0.1671, 0.0545], ["Si", 0.3334, 0.5, 0.0544], ["Si", 0.4997, 0.8325, 0.055], ["Si", 0.5, 0.3338, 0.0545], ["Si", 0.6665, 0.6667, 0.0547], ["Si", 0.834, 0.0, 0.0546], ["Si", 0.6664, 0.166, 0.0547], ["Si", 0.8327, 0.5, 0.0545], ["Si", 0.0001, 0.8339, 0.055], ["Si", 0.0001, 0.3329, 0.0543], ["C", 0.1667, 0.5, 0.0684], ["C", 0.3333, 0.8333, 0.0684], ["C", 0.1667, 1.0, 0.0684], ["C", 0.3333, 0.3333, 0.0684], ["C", 0.5, 0.6667, 0.0684], ["C", 0.5, 0.1667, 0.0684], ["C", 0.6667, 0.5, 0.0684], ["C", 0.8333, 0.8333, 0.0684], ["C", 0.6667, 1.0, 0.0684], ["C", 0.8333, 0.3333, 0.0684], ["C", 0.0, 0.6667, 0.0684], ["C", 0.0, 0.1667, 0.0684], ["Si", 0.1667, 0.5, 0.1097], ["Si", 0.3333, 0.8333, 0.1097], ["Si", 0.1667, 1.0, 0.1097], ["Si", 0.3333, 0.3333, 0.1097], ["Si", 0.5, 0.6667, 0.1097], ["Si", 0.5, 0.1667, 0.1097], ["Si", 0.6667, 0.5, 0.1097], ["Si", 0.8333, 0.8333, 0.1097], ["Si", 0.6667, 1.0, 0.1097], ["Si", 0.8333, 0.3333, 0.1097], ["Si", 0.0, 0.6667, 0.1097], ["Si", 0.0, 0.1667, 0.1097], ["C", 0.1667, 0.6667, 0.1234], ["C", 0.3333, 0.0, 0.1234], ["C", 0.1667, 0.1667, 0.1234], ["C", 0.3333, 0.5, 0.1234], ["C", 0.5, 0.8333, 0.1234], ["C", 0.5, 0.3333, 0.1234], ["C", 0.6667, 0.6667, 0.1234], ["C", 0.8333, 0.0, 0.1234], ["C", 0.6667, 0.1667, 0.1234], ["C", 0.8333, 0.5, 0.1234], ["C", 0.0, 0.8333, 0.1234], ["C", 0.0, 0.3333, 0.1234], ["Si", 0.1667, 0.6667, 0.1645], ["Si", 0.3333, 0.0, 0.1645], ["Si", 0.1667, 0.1667, 0.1645], ["Si", 0.3333, 0.5, 0.1645], ["Si", 0.5, 0.8333, 0.1645], ["Si", 0.5, 0.3333, 0.1645], ["Si", 0.6667, 0.6667, 0.1645], ["Si", 0.8333, 0.0, 0.1645], ["Si", 0.6667, 0.1667, 0.1645], ["Si", 0.8333, 0.5, 0.1645], ["Si", 0.0, 0.8333, 0.1645], ["Si", 0.0, 0.3333, 0.1645], ["C", 1.0, 0.5, 0.1781], ["C", 0.1667, 0.8333, 0.1781], ["C", 0.0, 0.0, 0.1781], ["C", 0.1667, 0.3333, 0.1781], ["C", 0.3333, 0.6667, 0.1781], ["C", 0.3333, 0.1667, 0.1781], ["C", 0.5, 0.5, 0.1781], ["C", 0.6667, 0.8333, 0.1781], ["C", 0.5, 1.0, 0.1781], ["C", 0.6667, 0.3333, 0.1781], ["C", 0.8333, 0.6667, 0.1781], ["C", 0.8333, 0.1667, 0.1781], ["Si", 1.0, 0.5, 0.2193], ["Si", 0.1667, 0.8333, 0.2193], ["Si", 0.0, 0.0, 0.2193], ["Si", 0.1667, 0.3333, 0.2193], ["Si", 0.3333, 0.6667, 0.2193], ["Si", 0.3333, 0.1667, 0.2193], ["Si", 0.5, 0.5, 0.2193], ["Si", 0.6667, 0.8333, 0.2193], ["Si", 0.5, 1.0, 0.2193], ["Si", 0.6667, 0.3333, 0.2193], ["Si", 0.8333, 0.6667, 0.2193], ["Si", 0.8333, 0.1667, 0.2193], ["C", 0.1667, 0.6667, 0.2331], ["C", 0.3333, 0.0, 0.2331], ["C", 0.1667, 0.1667, 0.2331], ["C", 0.3333, 0.5, 0.2331], ["C", 0.5, 0.8333, 0.2331], ["C", 0.5, 0.3333, 0.2331], ["C", 0.6667, 0.6667, 0.2331], ["C", 0.8333, 0.0, 0.2331], ["C", 0.6667, 0.1667, 0.2331], ["C", 0.8333, 0.5, 0.2331], ["C", 0.0, 0.8333, 0.2331], ["C", 0.0, 0.3333, 0.2331], ["H", 0.1667, 0.6667, 0.2564], ["H", 0.3333, 0.0, 0.2564], ["H", 0.1667, 0.1667, 0.2564], ["H", 0.3333, 0.5, 0.2564], ["H", 0.5, 0.8333, 0.2564], ["H", 0.5, 0.3333, 0.2564], ["H", 0.6667, 0.6667, 0.2564], ["H", 0.8333, 0.0, 0.2564], ["H", 0.6667, 0.1667, 0.2564], ["H", 0.8333, 0.5, 0.2564], ["H", 0.0, 0.8333, 0.2564], ["H", 0.0, 0.3333, 0.2564], ["O", 0.0195, 0.007, 0.9636], ["O", 0.1976, 0.1589, 0.9069], ["In", 0.7188, 0.9749, 0.874], ["O", 0.8426, 0.2896, 0.7217], ["O", 0.7076, 0.7052, 0.9118], ["O", 0.5327, 0.4211, 0.8232], ["La", 0.7584, 0.774, 0.736], ["O", 0.2095, 0.0017, 0.7564], ["La", 0.777, 0.5054, 0.932], ["O", 0.8195, 0.6525, 0.6333], ["O", 0.8171, 0.571, 0.7518], ["O", 0.1945, 0.829, 0.9078], ["O", 0.6807, 0.1077, 0.7724], ["La", 0.99, 0.8265, 0.6653], ["O", 0.5376, 0.5653, 0.7622], ["O", 0.6676, 0.3395, 0.6348], ["O", 0.1694, 0.8306, 0.6338], ["La", 0.3915, 0.0773, 0.6666], ["O", 0.9801, 0.5955, 0.6859], ["O", 0.5427, 0.3883, 0.9074], ["O", 0.3322, 0.6683, 0.963], ["O", 0.5418, 0.2807, 0.76], ["O", 0.6619, 0.3173, 0.9642], ["La", 0.2966, 0.3833, 0.6691], ["In", 0.6175, 0.269, 0.884], ["O", 0.8012, 0.9696, 0.6867], ["O", 0.6296, 0.6089, 0.6971], ["O", 0.7694, 0.2611, 0.911], ["O", 0.5879, 0.0882, 0.8577], ["O", 0.7608, 0.4891, 0.8678], ["La", 0.4249, 0.8004, 0.8147], ["O", 0.4964, 0.3225, 0.6885], ["La", 0.0294, 0.6622, 0.8667], ["In", 0.1621, 0.6709, 0.9403], ["La", 0.0782, 0.714, 0.7321], ["O", 0.3395, 0.1798, 0.9638], ["O", 0.0224, 0.8678, 0.8562], ["La", 0.5857, 0.2203, 0.8142], ["O", 0.3334, 0.1861, 0.6317], ["In", 0.6411, 0.5015, 0.6588], ["La", 0.3674, 0.6303, 0.74], ["O", 0.3763, 0.5233, 0.9069], ["O", 0.5584, 0.8924, 0.9092], ["O", 0.282, 0.7885, 0.8514], ["La", 0.8511, 0.35, 0.6685], ["O", 0.316, 0.608, 0.6907], ["La", 0.5489, 0.8376, 0.6673], ["La", 0.7707, 0.6025, 0.8009], ["La", 0.1457, 0.927, 0.8071], ["O", 0.6751, 0.829, 0.6316], ["La", 0.3148, 0.3543, 0.7956], ["O", 0.0133, 0.5029, 0.6329], ["O", 0.2862, 0.5549, 0.8052], ["O", 0.8731, 0.8437, 0.788], ["In", 0.7665, 0.3496, 0.7557], ["O", 0.1641, 0.8382, 0.965], ["O", 0.5065, 0.5121, 0.9631], ["O", 0.3387, 0.6708, 0.6332], ["O", 0.1452, 0.3107, 0.6315], ["In", 0.0669, 0.4967, 0.7951], ["O", 0.8975, 0.0988, 0.8469], ["O", 0.8271, 0.1598, 0.9635], ["O", 0.3096, 0.784, 0.7642], ["O", 0.4696, 0.9777, 0.9664], ["O", 0.3972, 0.0111, 0.8029], ["In", 0.5171, 0.4168, 0.7292], ["O", 0.9758, 0.8481, 0.7157], ["In", 0.1821, 0.6633, 0.6623], ["O", 0.8287, 0.3901, 0.7995], ["O", 0.9962, 0.9885, 0.6307], ["In", 0.3561, 0.3461, 0.9334], ["In", 0.9711, 0.1225, 0.6592], ["O", 0.8918, 0.0359, 0.9045], ["La", 0.9989, 0.2958, 0.9268], ["O", 0.9364, 0.082, 0.7426], ["In", 0.8465, 0.88, 0.9379], ["In", 0.7393, 0.0606, 0.7211], ["La", 0.566, 0.5655, 0.8718], ["In", 0.5088, 0.6924, 0.9353], ["O", 0.6007, 0.7914, 0.847], ["O", 0.8418, 0.6885, 0.9645], ["O", 0.992, 0.4965, 0.9638], ["La", 0.8746, 0.0724, 0.7969], ["O", 0.0334, 0.5263, 0.9074], ["O", 0.2699, 0.3292, 0.7357], ["O", 0.8353, 0.1729, 0.6334], ["O", 0.5699, 0.0663, 0.6984], ["O", 0.4517, 0.096, 0.9109], ["In", 0.6271, 0.1086, 0.9402], ["In", 0.2399, 0.0139, 0.9335], ["O", 0.1806, 0.1504, 0.826], ["O", 0.0583, 0.2955, 0.7849], ["In", 0.0524, 0.3138, 0.7337], ["O", 0.4989, 0.9891, 0.6337], ["O", 0.0329, 0.6652, 0.8114], ["La", 0.4386, 0.0145, 0.7467], ["O", 0.1747, 0.3376, 0.9624], ["O", 0.0475, 0.3071, 0.6871], ["O", 0.2457, 0.8512, 0.6938], ["O", 0.4858, 0.5011, 0.6325], ["In", 0.121, 0.0736, 0.7259], ["O", 0.0955, 0.5138, 0.749], ["In", 0.3998, 0.9151, 0.8855], ["O", 0.6672, 0.8411, 0.9645], ["O", 0.5796, 0.8477, 0.7332], ["O", 0.157, 0.1067, 0.682], ["In", 0.0627, 0.073, 0.8684]]}, "definitions": "The barrier for holes is the channel's valence edge less the insulator's, and that for electrons is the insulator's conduction edge less the channel's. By our own rule, the glass's valence edge passes over one filled level for every 20 anions, which in oxides usually puts it 0.2 to 0.7 eV under the highest, and with nitrogen can put it further. Its conduction edge passes over up to as many empty levels that are spread over fewer than ten atoms.", "run_times": ["r²SCAN and HSE06 on the channel's crystal (8 atoms): 8 s on 16 vCPUs (Intel Xeon).", "melt, quench and vibrations of the glass with PET-MAD, 6 runs (100 atoms): 862 to 1,964 s each on 4 vCPUs (AMD EPYC, Intel Xeon).", "r²SCAN relaxation of the glass in the DFT code, 6 runs (100 atoms): 172 to 938 s each on 16 vCPUs (AMD EPYC, Intel Xeon).", "levels of the glass in the DFT code, once with HSE06 and twice with dielectric-dependent PBE0, 6 runs (100 atoms): 306 to 519 s each on 16 vCPUs (AMD EPYC, Intel Xeon).", "melt and quench of the insulator on the channel with PET-MAD, 10 runs (275 atoms): 646 to 1,618 s each on 16 vCPUs (AMD EPYC, Intel Xeon).", "r²SCAN relaxation of the stack in the DFT code, 10 runs (371 atoms): 220 to 592 s each on 16 vCPUs (AMD EPYC, Intel Xeon)."]}